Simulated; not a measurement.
{"formula": "YRh4B4", "space_group": "P4_2/nmc", "property": "thermal expansion", "method": {"name": "the quasi-harmonic approximation to first order (Grüneisen's relation), by finite displacements in r²SCAN", "program": "The DFT code for the forces and stresses, with our own scripts for the phonons and their sums", "known_error": "In our test of r²SCAN on 24 metals, mostly elements, the mean coefficient near 300 K was typically 10% from the measured one, and nine in ten were within 27%, while along an axis r²SCAN and PBEsol differed by up to 7 × 10⁻⁶/K in seven metals, and by 17 in a layered one."}, "notes": ["The phonons are frozen waves at one special wavevector, in a supercell of 36 atoms, with the crystal pulled and pushed by up to 0.8%.", "The modes and the stiffness are kept as at 0 K, so above 300 K a real crystal's coefficient usually rises further than these do.", "The full quasi-harmonic approximation, which lets the crystal soften as it swells and here, as a simplification, takes each frequency as a straight line in the strain, is no surer than the first order.", "In our test, a finer set of wavevectors typically moved the Grüneisen parameter of a group of modes by under 0.1, but by up to 0.4, and its mean frequency by up to 6%.", "The listed modes are at the volume of 0 K, and their Grüneisen parameters are for pressure from all sides. A single mode's is less sure than a group's, above all at a low frequency.", "In a metal the axes are much less sure than their mean.", "Left out are defects, melting and other changes of phase, and any anharmonicity beyond the modes' shift with strain.", "A mean coefficient is over the directions, and at one temperature unless a range is named. The bulk moduli are Reuss's bound. Those at 0 and 300 K are the static lattice's at those temperatures' volumes, so they have only the softening that comes from swelling. The modes are grouped by frequency, and their Grüneisen parameters are weighted by heat capacity. Those, the thermal pressures and any compliances are at the volume of 0 K with zero-point motion, and the mean coefficient is the thermal pressure over three times the modulus there.", "The remaining notes are on the crystal's structure and ground state.", "A real form can lie above another if it is made at high pressure or temperature. DFT can also misrank two forms, as r²SCAN puts rutile above anatase, and hcp Co above bcc."], "caution": "The crystal's structure or ground state is in some doubt; see the notes after the results.", "structure": {"origin_choice": 2, "cell": {"a": 5.309, "c": 7.416}, "sites": [["Y", "2a", 0.75, 0.25, 0.75], ["Rh", "8g", 0.25, 0.5016, 0.6047], ["B", "8g", 0.25, 0.0799, 0.9003]], "relaxed_in": "r²SCAN", "starting_structure": "a measured one from the Crystallography Open Database"}, "values": {"mean_linear_expansion_at_300_K_1e-6_per_K": 8.0, "expansion_by_axis_at_300_K_1e-6_per_K": {"a": 9.0, "b": 9.0, "c": 5.9}, "thermal_pressure_by_axis_at_300_K_MPa_per_K": {"a": 6.0, "b": 6.0, "c": 5.1}, "compliances_at_0_K_per_TPa": {"S11 + S12": 2.18, "S13": -0.79, "S33": 3.01}, "mean_linear_expansion_by_temperature_1e-6_per_K": {"100 K": 3.9, "200 K": 6.6, "300 K": 8.0, "400 K": 8.7, "500 K": 9.0, "700 K": 9.4, "1000 K": 9.6, "1300 K": 9.7}, "mean_linear_expansion_from_300_to_1000_K_1e-6_per_K": 9.2, "fully_quasi_harmonic_expansion_at_300_K_1e-6_per_K": 8.3, "mean_gruneisen_parameter_at_300_K": 1.9, "mean_frequency_by_half_of_the_modes_cm-1": {"lower": 138, "upper": 439}, "gruneisen_parameter_by_half_of_the_modes": {"lower": 1.9, "upper": 2.0}, "part_of_mean_expansion_by_half_of_the_modes_1e-6_per_K": {"lower": 4.4, "upper": 3.5}, "thermal_pressure_at_300_K_MPa_per_K": 5.7, "zero_point_swelling_percent_of_volume": 0.63, "volume_at_300_K_Å3_per_atom": 11.74, "density_at_300_K_g_per_cm3": 8.55, "static_bulk_modulus_GPa": 243, "bulk_modulus_at_0_K_GPa": 237, "bulk_modulus_at_300_K_GPa": 233, "heat_capacity_at_constant_pressure_at_300_K_J_per_K_mol_atoms": 21.3, "specific_heat_at_300_K_J_per_g_K": 0.352, "electrons_part_of_heat_capacity_J_per_K_mol_atoms": 0.3, "calculated_wavevectors": [{"at": "X", "modes_as_cm-1_and_gruneisen_parameter": [[78, 0.8], [78, 0.8], [89, 1.5], [89, 1.5], [97, 1.4], [97, 1.4], [103, 1.5], [103, 1.5], [107, 2.7], [107, 2.7], [117, 1.8], [117, 1.8], [125, 2.2], [125, 2.2], [148, 2.1], [148, 2.1], [153, 1.8], [153, 1.8], [162, 2.1], [162, 2.1], [172, 2.16], [172, 2.16], [175, 2.21], [175, 2.21], [222, 1.67], [222, 1.67], [235, 1.91], [235, 1.91], [262, 1.41], [262, 1.41], [316, 1.88], [316, 1.88], [338, 2.08], [338, 2.08], [384, 2.05], [384, 2.05], [388, 2.57], [388, 2.57], [414, 2.66], [414, 2.66], [414, 1.69], [414, 1.69], [450, 1.64], [450, 1.64], [466, 1.89], [466, 1.89], [489, 2.33], [489, 2.33], [513, 2.14], [513, 2.14], [669, 2.29], [669, 2.29], [699, 2.14], [699, 2.14]]}]}, "measured": ["Measured: volume 11.59 Å³/atom (diffraction)."], "ground_state": {"method": "r²SCAN", "program": "dft", "energy_above_hull_meV_per_atom": 19, "magnetic_order": "none"}, "notes_on_the_results": {"notes": ["The wavevectors were chosen by the learned potentials PET-OMAD and PET-MAD, which give 7.9 and 8.6 × 10⁻⁶/K for the mean coefficient at 300 K, on structures that the potentials relaxed and DFT didn't. In our tests such a set typically missed a denser one's mean coefficient by 1%, and one time in ten by 4%, and an axis by three times as much.", "No mode at these wavevectors has a negative Grüneisen parameter.", "In DFT the crystal has no imaginary mode at the wavevectors that were calculated for these numbers, near the volume that zero-point motion gives it. The electrons are smeared by 0.25 eV, which can hide an instability that comes from states near the Fermi level. The crystal is stable throughout the zone in the learned potentials PET-OMAD, PET-MAD and PET-OMat, on structures that the potentials relaxed and DFT didn't.", "A separate calculation of its harmonic spectrum, by frozen waves, found no imaginary mode at its own wavevectors.", "The remaining notes are on the crystal's structure and ground state.", "Another structure of this formula, one built by analogy with a form of YIr₄B₄, in space group P4_2/n, lies 13 meV per atom below the crystal."]}, "run_times": {"this_property": ["The learned potential PET-OMAD, relaxation, and quasi-harmonic phonons in supercells (18-atom unit cell): 3.7 min on 4 vCPUs (AMD EPYC).", "The learned potential PET-MAD, relaxation, and quasi-harmonic phonons in supercells (18-atom unit cell): 4.1 min on 4 vCPUs (AMD EPYC).", "The learned potential PET-OMat, relaxation, and quasi-harmonic phonons in supercells (18-atom unit cell): 3.8 min on 4 vCPUs (AMD EPYC).", "r²SCAN single point, 18 runs (18 atoms, 245 k-points): 23 to 39 s each on 4 vCPUs (Intel Xeon), summing to 9.6 min.", "r²SCAN single point, 32 runs (36 atoms, 80 k-points): 32 to 66 s each on 16 vCPUs (Intel Xeon), summing to 27 min.", "Together these used 8.5 vCPU-hours."]}}